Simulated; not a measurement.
{"property": "hyperfine couplings of a paramagnetic defect, as ESR and ENDOR would see them", "host": "cubic BN", "formula": "BN", "defect": "a vacancy of B", "symbol": "v_B", "charge": -1, "spin_S": "1", "method": "Every coupling is calculated by DFT, and not measured, in the plane-wave PAW program VASP 6.6.1 (a patched build), with the tensors as in Szász, Hornos, Marsman and Gali (Phys. Rev. B 88, 075202). Each is under its method's name: the screened hybrid HSE06; DD-PBE0, an unscreened hybrid with a share of 1/ε∞ = 0.224 of exact exchange (with ε∞ from r²SCAN in our DFT code); the meta-GGA r²SCAN; or the GGA PBEsol. With less exact exchange a trapped carrier tends to spread further. The cell has 216 sites, on r²SCAN's lattice from our DFT code, with the Γ point alone, a cutoff of 400 eV and the PAW files B and N. The starting structure and the spin came from an earlier search over sites, shapes and spins, in r²SCAN and HSE06 in our DFT code. HSE06 relaxed it at that spin, aiming at forces under 0.05 eV/Å. Each method was then made self-consistent at that one structure and spin, from HSE06's orbitals. The contact term includes VASP's perturbative term for the core's polarisation at B and N, which VASP finds with a GGA's potential in every method. No zero-field splitting is given, since this method can't give one for spins on heavier atoms or on separate anions. The calculation is scalar-relativistic, with no spin–orbit coupling, and so has no g shift and no orbital term. It has no vibrations either. Nuclear spins, moments and abundances are from EasySpin's table, after Stone (IAEA INDC(NDS)-0658 and 0650).", "lab_check": "For nuclei other than transition-metal guests' own, the method passed its check against 73 measured couplings of 45 centres: HSE06's median error in a coupling's size was 7%, with 65 within 30%. DD-PBE0's was 7%, r²SCAN's 10% and PBEsol's 19%. HSE06's median error in 16 measured quadrupole couplings' sizes was 8%, and 58 of 71 centres had the point group of their source's model. Signs weren't checked, and many of the measured values were read from abstracts or from others' tables. Another 8 measured centres have no finished calculation.", "known_error": "In tests in HSE06 on a few centres, the largest coupling of the atom with the most spin changed by up to 7% in a cell twice as large (5 centres, in SiC, AlN, Si₃N₄ and HfO₂), by up to 3% with a higher cutoff and finer grids (9 centres), and by under 1% when relaxed further (10). In the first two of those tests, weaker couplings changed by up to 11% and 6%. All of those were at the Γ point. For five more centres in smaller cells of InGaZnO₄, In₂O₃ and ZnO, three of them at a mean-value point, the higher cutoff and finer grids changed none by over 4%. In narrower gaps the spin reaches further, and the errors are larger: for Se⁺ in Si, in PBEsol, 512 sites on a mesh changed the nearest Si's coupling by about 20%, and a weaker one by over a factor of two. Each PAW file was tested on a few small radicals or free ions, against all-electron X2C in PySCF in the same functional, with the coupling's operator by our own code. Each isotope below has VASP's error in a for the worst test with s-like spin, and for the worst with pure p or d spin, whose a comes from polarisation alone, where there was such a test. Those errors are percentages of the all-electron HSE06 value, and a positive one lies on the side away from zero. With p or d spin, much of r²SCAN's and PBEsol's difference from HSE06 in a is this error in the core's treatment, so b and the atoms' spins compare the functionals more fairly. The field gradients weren't tested in that way. Quadrupole couplings of B, Zn, Ga, Ge and In may be somewhat off. Searching 61 defects again, with three times the random moves, found a lower state at 7 of their 183 stable charges (4%).", "definitions": "Couplings are for H = S·A·I, with the state's whole spin S, and include the sign of the isotope's magnetic moment. The isotropic part a is the contact term. The axial part b is half of the dipolar principal value of largest size, so an axial tensor has a + 2b along its axis and a − b across it. At g = 2, 28.0 MHz splits a line by 1 mT. Vzz is the electric field gradient's principal value of largest size, and η is |Vxx − Vyy|/|Vzz|. In the methods other than HSE06, b and Vzz are from the principal values whose axes lie nearest to HSE06's. An atom's spin is the net spin, in electrons, of all the space that is nearer to it than to any other atom, so a vacancy's is shared among its neighbours. The parts by angular momentum are those within its PAW sphere, which misses much of a diffuse orbital and can take in some of a neighbour's. Places are in Å from the defect's middle. They and the axes are in the Cartesian frame of the primitive cell below. A small v is a vacancy.", "notes": ["In PBEsol a level is partly filled, or a filled one lies above an empty one, so there the state isn't a gapped ground state at this spin."], "structure_in_HSE06": {"in_words": "A 4-fold site of B is empty.", "atoms_as_element_x_y_z_spin": ["N 0.98 -0.95 -0.98 0.36", "N -0.98 -0.96 0.98 0.04", "N -0.98 0.99 -0.99 0.62", "N 0.99 0.99 0.98 0.62"]}, "spin_on_all_atoms_by_element": {"HSE06": {"B": -0.03, "N": 2.04}, "DD-PBE0": {"B": -0.03, "N": 2.03}, "r²SCAN": {"B": -0.05, "N": 2.05}, "PBEsol": {"B": 0.04, "N": 1.96}}, "isotopes": {"¹⁴N": {"I": "1", "γ/2π_MHz/T": 3.078, "Q_barn": 0.02044, "natural_abundance_percent": 99.632, "tests_on_radicals": {"with s-like spin": {"all_electron_a_in_HSE06_MHz": 127, "VASP's_error_percent": {"HSE06": 2, "r²SCAN": 13, "PBEsol": 5}}, "with pure p spin": {"all_electron_a_in_HSE06_MHz": 26.2, "VASP's_error_percent": {"HSE06": 6, "r²SCAN": 67, "PBEsol": 22}}, "VASP's_error_in_b_in_HSE06_percent": 3}}, "¹¹B": {"I": "3/2", "γ/2π_MHz/T": 13.663, "Q_barn": 0.04059, "natural_abundance_percent": 80.1, "tests_on_radicals": {"with s-like spin": {"all_electron_a_in_HSE06_MHz": 375, "VASP's_error_percent": {"HSE06": 1, "r²SCAN": 2, "PBEsol": 4}}, "with pure p spin": {"all_electron_a_in_HSE06_MHz": -22.0, "VASP's_error_percent": {"HSE06": 99, "r²SCAN": -81, "PBEsol": 5}}, "VASP's_error_in_b_in_HSE06_percent": 2}}}, "about_the_shells": "No symmetry was imposed on the runs. The approximate point group has those of the crystal's operations that keep the nearby atoms within 0.07 Å (0.2 Å in a flexible network, if its bonds match), and the main spins and their couplings within 15%, in HSE06 or on a mesh if one was run. Spins and tensors are averaged over it, since the supercell and its k-point often have less symmetry than the defect. Where they split like nuclei by more than that, the group found is too low. A shell is the nuclei of one element that lie about as far from the defect's middle and whose principal values match within about 5% of the largest, by symmetry or by chance. Its values are their mean, and its place, neighbours and axis are those of one of them. Only the defect's own atoms, those with the most spin and the most strongly coupled are given, and none that lies nearly as close to the defect's image in the next cell. The values are for one frozen structure, whose spin can be gathered on fewer atoms than ESR finds. A real centre that hops or tunnels between like distortions shows their average, and one on another of the host's sites may differ.", "approximate_point_group": "Cs", "shells": [{"nucleus": "¹⁴N", "count": 2, "role": "the one with the most spin in HSE06", "place_Å": "0.99 0.99 0.98", "neighbours": "3 B at 1.51 to 1.52 Å", "spin_on_each_atom": {"HSE06": 0.616, "DD-PBE0": 0.61, "r²SCAN": 0.597, "PBEsol": 0.476}, "spin_in_its_sphere_in_HSE06": {"s": 0.027, "p": 0.44}, "isotropic_a_MHz": {"HSE06": 27.3, "DD-PBE0": 26.5, "r²SCAN": 33.8, "PBEsol": 17.4}, "core's_part_of_a_in_HSE06_MHz": -16.3, "axial_b_MHz": {"HSE06": 16.4, "DD-PBE0": 16.3, "r²SCAN": 16.1, "PBEsol": 12.4}, "principal_values_in_HSE06_MHz": [60.2, 11.1, 10.7], "axis_of_b_in_HSE06": "0.56 0.58 0.59", "quadrupole_coupling_eQVzz/h_MHz": {"HSE06": 2.19, "DD-PBE0": 2.14, "r²SCAN": 1.98, "PBEsol": 0.88}, "η_in_HSE06": 0.02}, {"nucleus": "¹⁴N", "count": 1, "place_Å": "0.98 -0.95 -0.98", "from_the_nearest_atom_with_the_most_spin_Å": 2.76, "neighbours": "3 B at 1.49 to 1.51 Å", "spin_on_each_atom": {"HSE06": 0.36, "DD-PBE0": 0.357, "r²SCAN": 0.312, "PBEsol": 0.336}, "spin_in_its_sphere_in_HSE06": {"s": 0.018, "p": 0.26}, "isotropic_a_MHz": {"HSE06": 19.9, "DD-PBE0": 19.1, "r²SCAN": 18.2, "PBEsol": 14.0}, "core's_part_of_a_in_HSE06_MHz": -9.56, "axial_b_MHz": {"HSE06": 9.68, "DD-PBE0": 9.59, "r²SCAN": 8.33, "PBEsol": 8.6}, "principal_values_in_HSE06_MHz": [39.3, 10.4, 10.0], "axis_of_b_in_HSE06": "-0.54 0.64 0.54", "quadrupole_coupling_eQVzz/h_MHz": {"HSE06": -0.55, "DD-PBE0": -0.56, "r²SCAN": -0.92, "PBEsol": -0.56}, "η_in_HSE06": 0.58}, {"nucleus": "¹¹B", "count": 2, "place_Å": "1.81 1.80 -0.01", "from_the_nearest_atom_with_the_most_spin_Å": 1.51, "neighbours": "4 N at 1.51 to 1.58 Å", "spin_on_each_atom": {"HSE06": -0.007, "DD-PBE0": -0.007, "r²SCAN": -0.009, "PBEsol": 0.0}, "spin_in_its_sphere_in_HSE06": {"s": -0.004, "p": -0.012}, "isotropic_a_MHz": {"HSE06": -9.28, "DD-PBE0": -9.03, "r²SCAN": -10.5, "PBEsol": -5.7}, "core's_part_of_a_in_HSE06_MHz": 0.98, "axial_b_MHz": {"HSE06": 1.32, "DD-PBE0": 1.31, "r²SCAN": 1.27, "PBEsol": 1.09}, "principal_values_in_HSE06_MHz": [-11.0, -10.2, -6.65], "axis_of_b_in_HSE06": "0.60 0.57 -0.57", "quadrupole_coupling_eQVzz/h_MHz": {"HSE06": -0.44, "DD-PBE0": -0.45, "r²SCAN": -0.48, "PBEsol": -0.55}, "η_in_HSE06": 0.73}, {"nucleus": "¹¹B", "count": 4, "place_Å": "-0.01 1.79 1.80", "from_the_nearest_atom_with_the_most_spin_Å": 1.52, "neighbours": "4 N at 1.52 to 1.59 Å", "spin_on_each_atom": {"HSE06": -0.005, "DD-PBE0": -0.004, "r²SCAN": -0.007, "PBEsol": 0.001}, "spin_in_its_sphere_in_HSE06": {"s": -0.004, "p": -0.011}, "isotropic_a_MHz": {"HSE06": -8.56, "DD-PBE0": -8.33, "r²SCAN": -10.0, "PBEsol": -5.43}, "core's_part_of_a_in_HSE06_MHz": 0.87, "axial_b_MHz": {"HSE06": 1.48, "DD-PBE0": 1.47, "r²SCAN": 1.39, "PBEsol": 1.16}, "principal_values_in_HSE06_MHz": [-10.4, -9.66, -5.6], "axis_of_b_in_HSE06": "0.62 -0.52 -0.59", "quadrupole_coupling_eQVzz/h_MHz": {"HSE06": 0.44, "DD-PBE0": 0.44, "r²SCAN": 0.47, "PBEsol": 0.47}, "η_in_HSE06": 0.77}, {"nucleus": "¹¹B", "count": 1, "place_Å": "1.80 -0.01 -1.80", "from_the_nearest_atom_with_the_most_spin_Å": 3.06, "neighbours": "4 N at 1.49 to 1.58 Å", "spin_on_each_atom": {"HSE06": -0.007, "DD-PBE0": -0.006, "r²SCAN": -0.006, "PBEsol": -0.001}, "spin_in_its_sphere_in_HSE06": {"s": -0.003, "p": -0.008}, "isotropic_a_MHz": {"HSE06": -6.2, "DD-PBE0": -6.03, "r²SCAN": -6.33, "PBEsol": -4.37}, "core's_part_of_a_in_HSE06_MHz": 0.69, "axial_b_MHz": {"HSE06": 0.84, "DD-PBE0": 0.83, "r²SCAN": 0.75, "PBEsol": 0.82}, "principal_values_in_HSE06_MHz": [-7.32, -6.77, -4.53], "axis_of_b_in_HSE06": "0.66 0.34 -0.66", "quadrupole_coupling_eQVzz/h_MHz": {"HSE06": -0.86, "DD-PBE0": -0.86, "r²SCAN": -0.94, "PBEsol": -0.83}, "η_in_HSE06": 0.06}, {"nucleus": "¹⁴N", "count": 4, "place_Å": "0.91 2.71 2.71", "from_the_nearest_atom_with_the_most_spin_Å": 2.45, "neighbours": "4 B at 1.56 to 1.59 Å", "spin_on_each_atom": {"HSE06": 0.038, "DD-PBE0": 0.038, "r²SCAN": 0.041, "PBEsol": 0.036}, "spin_in_its_sphere_in_HSE06": {"s": 0.003, "p": 0.029}, "isotropic_a_MHz": {"HSE06": 3.67, "DD-PBE0": 3.63, "r²SCAN": 4.11, "PBEsol": 2.85}, "core's_part_of_a_in_HSE06_MHz": -1.11, "axial_b_MHz": {"HSE06": 1.24, "DD-PBE0": 1.24, "r²SCAN": 1.33, "PBEsol": 1.14}, "principal_values_in_HSE06_MHz": [6.14, 2.45, 2.42], "axis_of_b_in_HSE06": "0.31 0.67 0.68", "quadrupole_coupling_eQVzz/h_MHz": {"HSE06": 0.13, "DD-PBE0": 0.13, "r²SCAN": 0.14, "PBEsol": 0.07}, "η_in_HSE06": 0.1}, {"nucleus": "¹¹B", "count": 2, "place_Å": "1.78 -1.78 -0.01", "from_the_nearest_atom_with_the_most_spin_Å": 3.04, "neighbours": "4 N at 1.51 to 1.60 Å", "spin_on_each_atom": {"HSE06": -0.001, "DD-PBE0": -0.001, "r²SCAN": -0.001, "PBEsol": 0.003}, "spin_in_its_sphere_in_HSE06": {"s": -0.002, "p": -0.005}, "isotropic_a_MHz": {"HSE06": -4.72, "DD-PBE0": -4.56, "r²SCAN": -4.91, "PBEsol": -3.44}, "core's_part_of_a_in_HSE06_MHz": 0.42, "axial_b_MHz": {"HSE06": 1.06, "DD-PBE0": 1.06, "r²SCAN": 0.96, "PBEsol": 0.99}, "principal_values_in_HSE06_MHz": [-6.15, -5.42, -2.6], "axis_of_b_in_HSE06": "-0.55 0.63 -0.56", "quadrupole_coupling_eQVzz/h_MHz": {"HSE06": -0.73, "DD-PBE0": -0.73, "r²SCAN": -0.81, "PBEsol": -0.73}, "η_in_HSE06": 0.45}, {"nucleus": "¹⁴N", "count": 2, "place_Å": "-0.90 2.72 -2.72", "from_the_nearest_atom_with_the_most_spin_Å": 2.44, "neighbours": "4 B at 1.56 to 1.58 Å", "spin_on_each_atom": {"HSE06": 0.036, "DD-PBE0": 0.036, "r²SCAN": 0.04, "PBEsol": 0.036}, "spin_in_its_sphere_in_HSE06": {"s": 0.003, "p": 0.028}, "isotropic_a_MHz": {"HSE06": 3.47, "DD-PBE0": 3.44, "r²SCAN": 3.96, "PBEsol": 2.83}, "core's_part_of_a_in_HSE06_MHz": -1.05, "axial_b_MHz": {"HSE06": 1.19, "DD-PBE0": 1.19, "r²SCAN": 1.3, "PBEsol": 1.13}, "principal_values_in_HSE06_MHz": [5.85, 2.3, 2.27], "axis_of_b_in_HSE06": "0.33 -0.67 0.67", "quadrupole_coupling_eQVzz/h_MHz": {"HSE06": 0.12, "DD-PBE0": 0.12, "r²SCAN": 0.13, "PBEsol": 0.07}, "η_in_HSE06": 0.11}], "agreement_between_methods": {"about": "Each is against HSE06. The overlap is 1 − Σ|s − s′|/Σ(|s| + |s′|) over all atoms, and is 1 where their spins are the same. The counts and the mean are over the shells above that have a principal value of 5 MHz or more in HSE06, and the mean is of the changes' sizes, in the principal value whose axis lies nearest to that of HSE06's largest. DD-PBE0 has nearly HSE06's share of exact exchange in this host, so their agreement is little test.", "DD-PBE0": {"overlap_of_the_atoms'_spins": 0.99, "shells_with_the_same_sign_of_a": "8 of 8", "same_strongest_shell": true, "mean_change_in_the_largest_principal_value_percent": 2}, "r²SCAN": {"overlap_of_the_atoms'_spins": 0.95, "shells_with_the_same_sign_of_a": "8 of 8", "same_strongest_shell": true, "mean_change_in_the_largest_principal_value_percent": 9}, "PBEsol": {"overlap_of_the_atoms'_spins": 0.85, "shells_with_the_same_sign_of_a": "8 of 8", "same_strongest_shell": true, "mean_change_in_the_largest_principal_value_percent": 24}}, "host_crystal": {"space_group": "F-43m", "primitive_cell_Å": ["1.8049 -1.8049 0.0000", "-1.8049 0.0000 -1.8049", "1.8049 1.8049 0.0000"], "supercell_matrix": [[-3, 0, 3], [-3, 0, -3], [-3, -6, -3]], "nearest_image_Å": 10.8}, "run_times": ["a rough start in PBEsol or PBEsol+U, an HSE06 relaxation, and the couplings in HSE06 and then in the three other methods, in VASP (215 atoms): 1,564 s on 16 vCPUs (Intel Xeon)."]}